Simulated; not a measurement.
{"material": "NbSi₂ on O-terminated diamond(001)", "family": "contacts to diamond", "design": {"semiconductor": "diamond", "face": "(001)", "contact": "NbSi2", "termination": "O"}, "name": "NbSi₂ on O-terminated diamond(001)", "semiconductor": "diamond", "semiconductor_face": "(001)", "contact": "NbSi2", "contact_structure": "CrSi₂ type", "contact_space_group": "P6_222", "spin": "none, so any magnetic order is left out", "terminating_element": "O", "segregated_element": null, "method": "Periodic cells of alternating semiconductor and contact, each with two interfaces and its own orientation of the contact, which takes the strain. The learned potential PET-MAD chose each cell's endings and arrangement. Our DFT code then relaxed all but the semiconductor's middle in r²SCAN (PAW, 480 eV). A barrier joins r²SCAN's Fermi level to the bulk's HSE06 band edges through the electrostatic potential in that middle, with spin–orbit coupling in the valence edge. It and the interface energy are means of the cell's two interfaces. The interface energy is against the bulk semiconductor and the strained contact, whose strain energy is the learned potential's, at the chemical potentials given, which are in the middle of any range that is left free, and against the pure element for any added atoms. That with no reservoir has each cell at the potentials that favour it least, of those that the two crystals allow. A relaxation has settled once its forces are under 0.12 eV/Å and the next step promises under 0.03 eV, or once they are under 0.35 eV/Å and two steps have gained under 0.03 eV.", "check_against_measurements": {"summary": "This method failed its comparison with measurements on such contacts. Against published hole barriers of 38 contacts on bare or terminated diamond, it was 0.62 eV off (root mean square), and 0.31 eV too high on average. The difference between two contacts or terminations was 0.66 eV off, which ties with the 0.67 eV of predicting none. Compounds and interface energies are unchecked. That comparison came before terminated faces were made to keep their order, and a rerun of most of those cases was no better. The calculated gap is 5.30 eV, against a measured 5.47 (as quoted by Baumann and Nemanich, Journal of Applied Physics 83, 2072, 1998). So these values are this method's, and aren't known to be a real contact's.", "properties": {}}, "notes": ["with one cell, the barrier is that of the arrangement found, and another search could give a different one", "the interface energy includes the added atoms' binding, against their own gas or crystal, so it can be negative", "every interface is clean and at 0 K; the search lets the outer 3 to 4 Å of each crystal mix, which for a reactive metal can take up most or all of the contact, as that may be only 11 Å thick", "the search is short and can miss the lowest arrangement, and the barriers have no image lowering or band bending", "the k-mesh is shifted to leave out the zone's centre, so states at a band's very edge aren't sampled; a negative barrier means that the Fermi level lies in the band, and its size is rough", "VASP supplied the band edges' small steps from the k-mesh to the true extrema, and the spin–orbit shift", "each face has one terminating atom for each of its outer atoms, and the search favoured arrangements that keep that layer on it under the contact"], "electron_barrier_eV": 3.27, "hole_barrier_eV": 2.02, "hse06_band_gap_eV": 5.3, "interface_energy_J_per_m2": -1.73, "interface_energy_with_no_reservoir_J_per_m2": -1.56, "values_are": "means over the cells", "cells_without_a_result": 0, "barrier_standard_error_eV": 0.52, "barrier_standard_error_is": "from the 0.52 eV by which such a contact's cells usually scatter", "chemical_potentials_against_the_elements_eV": {"C": 0.0, "Nb": -0.8, "Si": -0.4}, "cells": [{"contact_face": "(10-11)", "contact_strains_percent": [5.0, -2.9], "area_angstrom2": 38.0, "formula": "C126Nb11O12Si20", "electron_barrier_eV": 3.27, "hole_barrier_eV": 2.02, "interface_energy_J_per_m2": -1.73, "rough_electron_barriers_at_the_semiconductors_upper_and_lower_faces_from_the_field_in_its_middle_eV": [3.0, 3.55], "k_mesh": [6, 4, 1], "largest_force_eV_per_angstrom": 0.296, "relaxation_settled": true, "thickest_mixed_layer_angstrom": 0.0, "contact_atoms": 31, "contact_atoms_over_3.6_angstrom_from_the_semiconductors": 24, "structure_from_the_learned_potential": {"lattice_angstrom": [[-5.035, 0.0, 0.0], [-2.518, -7.553, 0.0], [1.867, -1.647, 33.964]], "species": ["Si", "Si", "Si", "Si", "Nb", "Nb", "Nb", "Si", "Si", "O", "O", "O", "O", "O", "O", "C", "C", "C", "C", "C", "C", "C", "C", "C", "C", "C", "C", "C", "C", "C", "C", "C", "C", "C", "C", "C", "C", "C", "C", "C", "C", "C", "C", "C", "C", "C", "C", "C", "C", "C", "C", "C", "C", "C", "C", "C", "C", "C", "C", "C", "C", "C", "C", "C", "C", "C", "C", "C", "C", "C", "C", "C", "C", "C", "C", "C", "C", "C", "C", "C", "C", "C", "C", "C", "C", "C", "C", "C", "C", "C", "C", "C", "C", "C", "C", "C", "C", "C", "C", "C", "C", "C", "C", "C", "C", "C", "C", "C", "C", "C", "C", "C", "C", "C", "C", "C", "C", "C", "C", "C", "C", "C", "C", "C", "C", "C", "C", "C", "C", "C", "C", "C", "C", "C", "C", "C", "C", "C", "C", "C", "C", "O", "O", "O", "O", "O", "O", "Si", "Nb", "Nb", "Si", "Si", "Si", "Si", "Si", "Nb", "Nb", "Nb", "Si", "Si", "Si", "Si", "Si", "Si", "Nb", "Nb", "Nb", "Si", "Si"], "cartesian_positions_angstrom": [[-2.552, -2.229, -13.024], [-5.203, -7.257, -12.777], [-6.487, -4.545, -12.577], [-5.294, -1.584, -11.81], [-2.728, -6.618, -11.767], [-3.816, -3.653, -11.387], [-2.785, -1.149, -10.534], [-1.272, -3.465, -10.51], [-4.282, -5.325, -9.595], [-5.98, -5.435, -9.375], [-3.742, -2.635, -9.365], [-3.783, -0.154, -9.184], [-3.709, -6.831, -9.212], [-1.283, -3.398, -8.865], [-1.309, -1.268, -8.711], [-1.241, -0.038, -8.037], [-3.781, -3.001, -7.996], [-6.246, -5.56, -7.987], [-3.796, -4.622, -7.944], [-6.281, -7.189, -7.922], [-1.279, -2.464, -7.946], [-2.509, -5.056, -7.187], [-2.514, -7.513, -7.124], [-5.038, -2.554, -7.128], [-5.015, -7.506, -7.115], [-5.03, -5.057, -7.099], [-2.538, -2.565, -7.115], [-5.008, -1.263, -6.268], [-2.544, -1.263, -6.262], [-2.559, -6.281, -6.225], [-2.469, -3.804, -6.221], [-5.095, -3.794, -6.208], [-4.978, -6.292, -6.189], [-1.258, -1.264, -5.365], [-3.777, -1.251, -5.352], [-3.78, -3.795, -5.35], [-6.292, -6.283, -5.34], [-3.764, -6.297, -5.309], [-1.263, -3.783, -5.31], [-3.775, -2.52, -4.459], [-6.297, -7.55, -4.454], [-3.772, -7.563, -4.445], [-1.262, -2.517, -4.449], [-3.775, -5.037, -4.442], [-6.296, -5.04, -4.437], [-5.036, -5.036, -3.561], [-5.036, -2.518, -3.561], [-2.518, -5.036, -3.561], [-2.518, -2.518, -3.561], [-2.518, 0.0, -3.561], [0.0, 0.0, -3.561], [-5.036, -3.777, -2.67], [-5.036, -1.259, -2.67], [-2.518, -3.777, -2.67], [-2.518, -1.259, -2.67], [-5.036, -6.294, -2.67], [-2.518, -6.294, -2.67], [-3.777, -6.294, -1.78], [-3.777, -3.777, -1.78], [-6.294, -6.294, -1.78], [-6.294, -3.777, -1.78], [-1.259, -1.259, -1.78], [-3.777, -1.259, -1.78], [-3.777, -5.036, -0.89], [-3.777, -2.518, -0.89], [-6.294, -5.036, -0.89], [-1.259, -2.518, -0.89], [-1.259, 0.0, -0.89], [-3.777, 0.0, -0.89], [-2.518, -7.553, 0.0], [-2.518, -5.036, 0.0], [-5.036, -7.553, 0.0], [-5.036, -5.036, 0.0], [-5.036, -2.518, 0.0], [-2.518, -2.518, 0.0], [-2.518, -6.294, 0.89], [-2.518, -3.777, 0.89], [-5.036, -6.294, 0.89], [-5.036, -3.777, 0.89], [-5.036, -1.259, 0.89], [-2.518, -1.259, 0.89], [-3.777, -1.259, 1.78], [-6.294, -6.294, 1.78], [-1.259, -1.259, 1.78], [-3.777, -6.294, 1.78], [-3.777, -3.777, 1.78], [-1.259, -3.777, 1.78], [-6.294, -7.553, 2.67], [-6.294, -5.036, 2.67], [-3.777, -7.553, 2.67], [-3.777, -5.036, 2.67], [-3.777, -2.518, 2.67], [-1.259, -2.518, 2.67], [-2.518, -2.518, 3.561], [-5.036, -7.553, 3.561], [-5.036, -2.518, 3.561], [-2.518, -7.553, 3.561], [-2.518, -5.036, 3.561], [-5.036, -5.036, 3.561], [-5.038, -1.257, 4.447], [-5.037, -3.778, 4.448], [-2.518, -1.262, 4.45], [-5.036, -6.295, 4.448], [-2.518, -6.294, 4.45], [-2.518, -3.773, 4.449], [-1.258, -1.261, 5.338], [-3.779, -3.775, 5.336], [-3.778, -6.292, 5.336], [-3.781, -1.257, 5.336], [-1.259, -3.774, 5.339], [-6.294, -6.292, 5.339], [-1.259, -0.003, 6.223], [-6.296, -5.031, 6.228], [-3.775, -5.029, 6.224], [-3.774, -0.002, 6.226], [-1.255, -2.518, 6.23], [-3.785, -2.515, 6.226], [-2.522, -2.513, 7.087], [-5.028, -5.022, 7.11], [-0.001, -0.014, 7.11], [-2.521, -5.043, 7.115], [-5.028, -7.542, 7.115], [-5.036, -2.519, 7.149], [-2.519, -3.745, 7.97], [-2.516, -1.281, 7.976], [-2.515, -6.357, 7.994], [-5.021, -6.23, 7.996], [-5.045, -1.238, 8.042], [-5.039, -3.801, 8.042], [-6.283, -6.297, 8.869], [-1.297, -3.783, 8.901], [-3.726, -1.251, 8.909], [-3.762, -6.296, 8.919], [-3.719, -3.782, 8.924], [-1.295, -1.26, 8.931], [-3.917, -2.507, 9.675], [-6.681, -5.055, 9.698], [-5.892, -7.532, 9.719], [-4.182, -7.553, 9.738], [-3.334, -5.059, 9.782], [-1.31, -2.532, 9.776], [-4.876, -2.489, 10.557], [-2.149, -2.544, 10.809], [-6.128, -5.017, 10.971], [-6.244, -7.432, 11.033], [-3.877, -7.494, 11.115], [-3.713, -5.073, 11.129], [-5.085, -6.297, 11.675], [-2.208, -4.007, 12.499], [-0.912, -1.506, 12.73], [-4.655, -3.541, 13.512], [-3.381, -0.877, 13.825], [-5.784, -5.769, 13.862], [-2.024, -2.763, 14.747], [-0.921, -0.027, 14.927], [-3.284, -5.014, 15.123], [-4.602, -2.14, 15.778], [-5.858, -6.84, 16.232], [-5.884, -4.302, 16.36], [-2.025, -1.405, 16.84], [-3.224, -3.592, 17.442], [-3.268, -6.099, 17.462], [-4.553, -0.659, 18.107], [-5.91, -5.414, 18.58], [-5.838, -2.829, 18.648], [-4.573, -7.563, 19.199], [-3.293, -4.654, 19.803], [-3.428, -2.082, 19.909], [-7.083, -6.893, 20.34]]}, "structure_relaxed_in_r2scan": {"lattice_angstrom": [[-5.035, 0.0, 0.0], [-2.518, -7.553, 0.0], [1.796, -1.719, 33.986]], "species": ["Si", "Si", "Si", "Si", "Nb", "Nb", "Nb", "Si", "Si", "O", "O", "O", "O", "O", "O", "C", "C", "C", "C", "C", "C", "C", "C", "C", "C", "C", "C", "C", "C", "C", "C", "C", "C", "C", "C", "C", "C", "C", "C", "C", "C", "C", "C", "C", "C", "C", "C", "C", "C", "C", "C", "C", "C", "C", "C", "C", "C", "C", "C", "C", "C", "C", "C", "C", "C", "C", "C", "C", "C", "C", "C", "C", "C", "C", "C", "C", "C", "C", "C", "C", "C", "C", "C", "C", "C", "C", "C", "C", "C", "C", "C", "C", "C", "C", "C", "C", "C", "C", "C", "C", "C", "C", "C", "C", "C", "C", "C", "C", "C", "C", "C", "C", "C", "C", "C", "C", "C", "C", "C", "C", "C", "C", "C", "C", "C", "C", "C", "C", "C", "C", "C", "C", "C", "C", "C", "C", "C", "C", "C", "C", "C", "O", "O", "O", "O", "O", "O", "Si", "Nb", "Nb", "Si", "Si", "Si", "Si", "Si", "Nb", "Nb", "Nb", "Si", "Si", "Si", "Si", "Si", "Si", "Nb", "Nb", "Nb", "Si", "Si"], "cartesian_positions_angstrom": [[-2.52, -2.182, -13.028], [-5.06, -7.234, -12.798], [-6.47, -4.461, -12.61], [-5.289, -1.526, -11.859], [-2.604, -6.539, -11.743], [-3.802, -3.599, -11.405], [-2.759, -1.141, -10.561], [-1.223, -3.352, -10.543], [-4.295, -5.313, -9.618], [-5.98, -5.44, -9.38], [-3.724, -2.624, -9.35], [-3.806, -0.158, -9.181], [-3.711, -6.808, -9.185], [-1.274, -3.379, -8.892], [-1.3, -1.26, -8.702], [-1.245, -0.031, -8.03], [-3.775, -2.992, -8.001], [-6.257, -5.555, -7.995], [-3.806, -4.609, -7.95], [-6.289, -7.198, -7.936], [-1.272, -2.454, -7.954], [-2.52, -5.049, -7.192], [-2.515, -7.517, -7.126], [-5.031, -2.55, -7.128], [-5.019, -7.502, -7.122], [-5.041, -5.048, -7.11], [-2.531, -2.564, -7.12], [-5.012, -1.259, -6.264], [-2.539, -1.258, -6.265], [-2.562, -6.284, -6.225], [-2.47, -3.799, -6.224], [-5.093, -3.789, -6.209], [-4.986, -6.284, -6.197], [-1.258, -1.264, -5.361], [-3.776, -1.251, -5.359], [-3.778, -3.791, -5.351], [-6.294, -6.286, -5.343], [-3.772, -6.29, -5.311], [-1.264, -3.781, -5.311], [-3.775, -2.517, -4.464], [-6.296, -7.552, -4.456], [-3.774, -7.558, -4.45], [-1.262, -2.515, -4.449], [-3.776, -5.032, -4.442], [-6.296, -5.04, -4.442], [-5.036, -5.036, -3.561], [-5.036, -2.518, -3.561], [-2.518, -5.036, -3.561], [-2.518, -2.518, -3.561], [-2.518, 0.0, -3.561], [0.0, 0.0, -3.561], [-5.036, -3.777, -2.67], [-5.036, -1.259, -2.67], [-2.518, -3.777, -2.67], [-2.518, -1.259, -2.67], [-5.036, -6.294, -2.67], [-2.518, -6.294, -2.67], [-3.777, -6.294, -1.78], [-3.777, -3.777, -1.78], [-6.294, -6.294, -1.78], [-6.294, -3.777, -1.78], [-1.259, -1.259, -1.78], [-3.777, -1.259, -1.78], [-3.777, -5.036, -0.89], [-3.777, -2.518, -0.89], [-6.294, -5.036, -0.89], [-1.259, -2.518, -0.89], [-1.259, 0.0, -0.89], [-3.777, 0.0, -0.89], [-2.518, -7.553, 0.0], [-2.518, -5.036, 0.0], [-5.036, -7.553, 0.0], [-5.036, -5.036, 0.0], [-5.036, -2.518, 0.0], [-2.518, -2.518, 0.0], [-2.518, -6.294, 0.89], [-2.518, -3.777, 0.89], [-5.036, -6.294, 0.89], [-5.036, -3.777, 0.89], [-5.036, -1.259, 0.89], [-2.518, -1.259, 0.89], [-3.777, -1.259, 1.78], [-6.294, -6.294, 1.78], [-1.259, -1.259, 1.78], [-3.777, -6.294, 1.78], [-3.777, -3.777, 1.78], [-1.259, -3.777, 1.78], [-6.294, -7.553, 2.67], [-6.294, -5.036, 2.67], [-3.777, -7.553, 2.67], [-3.777, -5.036, 2.67], [-3.777, -2.518, 2.67], [-1.259, -2.518, 2.67], [-2.518, -2.518, 3.561], [-5.036, -7.553, 3.561], [-5.036, -2.518, 3.561], [-2.518, -7.553, 3.561], [-2.518, -5.036, 3.561], [-5.036, -5.036, 3.561], [-5.035, -1.258, 4.449], [-5.034, -3.777, 4.453], [-2.519, -1.262, 4.456], [-5.039, -6.295, 4.456], [-2.519, -6.294, 4.452], [-2.519, -3.774, 4.455], [-1.254, -1.256, 5.339], [-3.779, -3.776, 5.347], [-3.777, -6.298, 5.343], [-3.782, -1.254, 5.344], [-1.256, -3.783, 5.342], [-6.299, -6.297, 5.348], [-1.264, -0.004, 6.231], [-6.298, -5.036, 6.234], [-3.773, -5.035, 6.23], [-3.775, -0.002, 6.24], [-1.25, -2.519, 6.223], [-3.786, -2.512, 6.23], [-2.514, -2.52, 7.089], [-5.032, -5.026, 7.114], [-0.01, -0.012, 7.118], [-2.52, -5.04, 7.126], [-5.029, -7.547, 7.131], [-5.039, -2.519, 7.153], [-2.518, -3.743, 7.986], [-2.515, -1.295, 7.985], [-2.521, -6.352, 8.004], [-5.027, -6.231, 8.005], [-5.048, -1.236, 8.045], [-5.04, -3.806, 8.044], [-6.291, -6.298, 8.88], [-1.294, -3.785, 8.919], [-3.735, -1.253, 8.91], [-3.769, -6.302, 8.93], [-3.728, -3.777, 8.93], [-1.297, -1.263, 8.944], [-3.885, -2.501, 9.683], [-6.68, -5.063, 9.704], [-5.895, -7.54, 9.724], [-4.195, -7.555, 9.749], [-3.332, -5.056, 9.784], [-1.231, -2.532, 9.828], [-4.943, -2.476, 10.525], [-2.094, -2.536, 10.894], [-6.121, -5.05, 10.975], [-6.253, -7.464, 11.036], [-3.891, -7.476, 11.118], [-3.694, -5.067, 11.127], [-5.115, -6.326, 11.741], [-2.194, -4.058, 12.51], [-0.936, -1.548, 12.705], [-4.614, -3.516, 13.52], [-3.316, -0.808, 13.914], [-5.742, -5.707, 13.928], [-1.994, -2.738, 14.746], [-0.894, -0.017, 14.97], [-3.221, -5.012, 15.091], [-4.59, -2.112, 15.804], [-5.852, -6.827, 16.268], [-5.923, -4.269, 16.39], [-2.016, -1.394, 16.852], [-3.196, -3.596, 17.44], [-3.253, -6.11, 17.468], [-4.539, -0.668, 18.113], [-5.907, -5.429, 18.604], [-5.844, -2.836, 18.666], [-4.534, -7.587, 19.221], [-3.302, -4.684, 19.818], [-3.425, -2.098, 19.894], [-7.075, -6.916, 20.35]]}}], "notes_on_the_results": {"notes": ["the search could add or remove atoms at the chemical potentials given, as if from a reservoir, and the interface energy includes what that gained; had the two crystals been their only source, with pure elements left over, the same cells would give −1.56 J/m², or less if those elements reacted in turn"]}, "run_times": ["structure search with the learned potential PET-MAD (169 atoms): 1,280 s on 16 vCPUs (AMD EPYC).", "r²SCAN relaxation in our DFT code (169 atoms): 275 s on 16 vCPUs (AMD EPYC).", "r²SCAN single point in our DFT code (169 atoms): 479 s on 16 vCPUs (Intel Xeon)."]}